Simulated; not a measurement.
{"formula": "SrCoSbO5", "space_group": "C2/c", "property": "effective masses", "method": {"name": "r²SCAN+U without spin–orbit coupling or phonons, as the bare bands' conductivity masses, averaged over each edge's carriers at 300 K", "program": "The DFT code and BoltzTraP2 26.3.1"}, "notes": ["A carrier's mass is the harmonic mean over directions.", "The distance to the next band is the least at one k-point, among the states within 0.1 eV of the edge.", "The moments are held in their order, which a real crystal may have lost at 300 K. Another order, even of nearly the same energy, can halve or double a heavy mass.", "These masses can depend strongly on the U, and with the same U two codes differed by a quarter in one of our tests. Real carriers in such a crystal may hop as small polarons, which are left out.", "The remaining notes are on the crystal's structure and ground state.", "In our tests on oxides, the gap in r²SCAN with a U missed measured ones by 0.5 eV on average, and was about as often too wide as too narrow.", "r²SCAN+U can choose the wrong magnetic order, or give one to a crystal that really has none."], "caution": "Some of these results are doubtful; see the notes after them.", "structure": {"cell": {"a": 6.695, "b": 9.399, "c": 7.34, "beta": 111.77}, "sites": [["Sr", "4e", 0, 0.334, 0.25], ["Co", "4e", 0, 0.6823, 0.25], ["Sb", "4a", 0, 0, 0], ["O", "4e", 0, 0.0721, 0.25], ["O", "8f", 0.0955, 0.1951, 0.5988], ["O", "8f", 0.1908, 0.4426, 0.9256]], "relaxed_in": "r²SCAN+U (U = 2.3 eV on Co)", "starting_structure": "a calculated one from the Alexandria database"}, "values": {"electron_mass_mₑ": 15, "electron_masses_by_direction_mₑ": {"at 6° from a": 12, "along b": 12, "at 6° from the normal to the ab plane": 27}, "electron_density_of_states_mass_mₑ": 8.2, "effective_density_of_conduction_states_at_300_K_per_cm3": 5.9e+20, "distance_to_the_next_conduction_band_of_its_spin_eV": 0.0, "hole_mass_mₑ": 2.7, "hole_masses_by_direction_mₑ": {"along a": 1.2, "along b": 5.3, "normal to the ab plane": 8.8}, "hole_density_of_states_mass_mₑ": 3.0, "effective_density_of_valence_states_at_300_K_per_cm3": 1.3e+20, "distance_to_the_next_valence_band_of_its_spin_eV": 0.0}, "ground_state": {"method": "r²SCAN+U", "program": "dft", "energy_above_hull_meV_per_atom": 57, "magnetic_order": "antiferromagnetic"}, "notes_on_the_results": {"notes": ["The gap of these bands, 1.66 eV, is well under HSE06's, 3.06, but HSE06 can overstate the gaps of such compounds, so either may be the nearer.", "The magnetic cell is twice as large as the crystal's primitive cell. That folds the bands, so the next band can be the same one, brought from another wavevector."], "on_the_method": {"known_error": "We have no test on magnets or on bands as narrow as its electrons', whose masses depend strongly on the functional and the U, and whose real carriers often hop as small polarons."}}, "run_times": {"this_property": ["r²SCAN+U single point with band energies, 5 runs (32 atoms, 96 k-points, spin-polarised): from 34 s (bands at 50 k-points) to 2.2 min (bands at 320 k-points) on 16 vCPUs (AMD EPYC), summing to 7.5 min.", "BoltzTraP2, band interpolation and Boltzmann transport (32 atoms, 18 bands, 422 irreducible k-points): 8 s on 4 vCPUs (AMD EPYC).", "Together these used 2.0 vCPU-hours."]}}